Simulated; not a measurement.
{"formula": "BaMg2InGa", "space_group": "I4mm", "property": "phonon-limited electrical resistivity", "method": {"name": "Harmonic phonons and their coupling to the electrons by linear response in r²SCAN, without spin–orbit coupling, and then the Boltzmann equation, whose result our own script scales to the converged plasma energy", "program": "dft", "known_error": "In our tests it gave 0.35 to 1.6 times the measured resistivities of 37 compounds, and typically 0.85 times."}, "notes": ["In and Ga are ordered here on sites with like surroundings, over which a real sample may mix them at random. The resistivity is the ordered model's. Scattering by disorder is left out, and can far outweigh the phonons', so the disordered alloy's may be many times higher.", "The mesh of phonons stands for a supercell 12 Å wide. The electrons' smearing of 0.4 eV, with which the phonons were calculated, can hide a weak charge-density wave. For the sums over the Fermi surface, the phonons and their coupling were interpolated onto a much denser mesh.", "The resistivity that is given without an axis is the inverse of the conductivity's mean over directions, the mean free path is a mean too, and the plasma energy a root mean square.", "In our tests on 20 superconductors, λ in r²SCAN was typically 1.5 times the value inferred from experiment."], "caution": "Some of these results are doubtful; see the notes after them.", "structure": {"cell": {"a": 4.798, "c": 12.089}, "sites": [["Ba", "2a", 0, 0, 0], ["Mg", "4b", 0, 0.5, 0.2392], ["In", "2a", 0, 0, 0.387], ["Ga", "2a", 0, 0, 0.6139]], "relaxed_in": "r²SCAN", "starting_structure": "a calculated one from the Open Quantum Materials Database"}, "values": {"resistivity_300K_microohm_cm": 18, "resistivity_by_axis_300K_microohm_cm": {"a": 22, "c": 14}, "resistivity_rise_300K_percent_per_K": 0.35, "resistivity_77K_microohm_cm": 3.4, "resistivity_of_8nm_wire_along_best_of_three_axes_300K_microohm_cm": 27, "current_weighted_mean_free_path_300K_nm": 10, "drude_lifetime_300K_fs": 13, "electronic_thermal_conductivity_by_wiedemann_franz_300K_W_per_m_K": 40, "plasma_energy_eV": 4.6, "plasma_energy_by_axis_eV": {"a": 4.2, "c": 5.3}, "root_mean_square_fermi_speed_1e6_m_per_s": 0.74, "states_of_both_spins_at_fermi_level_per_eV_per_atom": 0.41, "electron_phonon_coupling_lambda": 0.33, "transport_electron_phonon_coupling": 0.32, "phonon_energy_below_which_half_of_the_transport_coupling_lies_meV": 11, "phonon_energy_below_which_half_of_the_resistivity_at_77K_lies_meV": 10}, "ground_state": {"method": "r²SCAN", "program": "dft", "energy_above_hull_meV_per_atom": 3, "magnetic_order": "none"}, "notes_on_the_results": {"notes": ["In μΩ cm, the resistivity is 1207 times the transport coupling, λ_tr, over the square of the plasma energy in eV, times 0.97 for how fully 300 K excites the phonons, and times 1.00 for the rest: the current favours the states that scatter least, and the bands change within kT of the Fermi level. The rise with temperature and the value at 77 K are by Ziman's formula, which at 77 K lay 10 to 80% above the full Boltzmann equation in our tests.", "The wire is a square one along c, the best of three directions at right angles, whose walls scatter every electron diffusely. Wires in other directions may differ: in our two tests on cubic metals, they gave up to 7% more in NiAl, and about twice as much in ReO₃.", "The mean free path isn't scaled to the converged plasma energy, and its convergence with the mesh for the Fermi surface wasn't checked. With an eighth of the points on the mesh for the Fermi surface, the resistivity comes out within 1%, and the wire's differs by 1%. The full mesh's density of states is within 3% of the converged one. The phonons' own mesh wasn't refined. The phonons were calculated directly at none of the wavevectors that would double the primitive cell, so an instability there could be missed."]}, "run_times": {"this_property": ["r²SCAN single point, 2 runs (5 atoms): 3 s (75 k-points) and 11 s (800 k-points) on 4 vCPUs (AMD EPYC).", "r²SCAN relaxation (5 atoms, 256 k-points, 2 steps): 7 s on 4 vCPUs (AMD EPYC).", "r²SCAN DFPT electron–phonon coupling with its ground state, Boltzmann resistivity and Eliashberg equations (5 atoms, 243 k-points, 9-point q-mesh, 4,608-point fine k- and q-mesh): 26 min on 16 vCPUs (Intel Xeon).", "Together these used 7.0 vCPU-hours."]}}